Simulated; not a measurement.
{"material": "ZrO2 with Mg on 6.25% of the cation sites and compensating vacancies on 3.12% of the O sites, as a (001) film at 0% biaxial strain", "series": ["ZrO2 with n Mg on cation sites and n anion vacancies, in a cell of 32 formula units, as a (001) film at 0% strain: the number n changes", "Fluorite oxides with 2 Mg on cation sites and 2 anion vacancies, in a cell of 32 formula units, as a (001) film at 0% strain: the host changes", "ZrO2 with 2 X on cation sites and 2 anion vacancies, in a cell of 32 formula units, as a (001) film at 0% strain: the element X changes", "ZrO2 with 2 Mg on cation sites and 2 anion vacancies, in a cell of 32 formula units, as a (001) film: the strain changes"], "method": "Plane-wave PAW DFT in our DFT code, with static nuclei, in a neutral periodic cell of 32 formula units, Zr30Mg2O62. Structures were searched with the learned potential PET-MAD, which also proposed the steps, and relaxed on r²SCAN+rVV10's forces at the k-point (¼, ¼, ¼). Values in r²SCAN, PBEsol and LDA are each relaxed again in that functional, on its own lattice, and HSE06's are single points on the r²SCAN+rVV10 structures. Energies, gaps and charges are taken on four k-points that include Γ, after a search for lower electronic states, which also tries spin in the main method, and in the others if the gap is narrow. A gap is between the last filled and the first empty level there, a defect's included. The smooth cutoff is centred at 570 eV, or 510 eV in HSE06. The film is a bulk cell with no surfaces, whose plane is held at this strain from the same composition's stress-free polar phase (positive is tensile). It can stretch and shear out of that plane. The polar phase's long axis is a, its polar and spacer layers alternate along b, and its polar axis is c. Space groups are those of the pure oxides. The starting state was tested for a plateau by relaxing its atoms further, towards 0.001 eV/Å, and then its cell if they moved, and any fall of over 0.5 meV per formula unit was kept. The reversed states and any minimum on a route weren't tested so. The cations are in one fixed quasi-random arrangement. Coordinations are Hoppe's effective ones, with their weighted bond lengths. The dopants' and vacancies' sites aren't searched again in the reversed state, so it can differ in energy. Uniform reversal is a climbing elastic band on which the rows of anions along c are held in step, as is the ions' net shift along a and b. The atoms are otherwise free. A barrier is its top over the starting state. That top wasn't tested for a second unstable direction, so a lower way may lie beside it. The polarisation is half the charge that a reversal moves along c, by Berry phases. Those phases, and the images' and the reversed state's energies, are at (¼, ¼, ¼). The steepest slope is the field along c at which the band's own path would run downhill throughout. Nothing is relaxed in a field, so it only estimates the intrinsic coercive field. Real films switch by nuclei and moving walls, at lower fields. The free path holds no atoms, and its barrier depends on the cell's size. It was searched with PET-MAD, on which its way between the saddles rests. The other methods have only the saddle that is highest in the main one.", "known_errors": ["The checks against measurements give mean differences, for r²SCAN+rVV10 unless another method is named. Our marks were set beforehand. A value's is in brackets, and changes between compositions or stresses have to be within 50% of their size, with 80% going the right way.", "The polarisation by the tetragonal route, against spontaneous ones inferred from Y-doped HfO2 films: 12% off on 3 values (mark 20%). This met our marks.", "That polarisation, against √3 times the remanent one of (111) HfO2 films with Ce, Y or Zr: 2.1 times as large on 5 values (mark 20%); the changes are 46% off; 2 of 2 go the right way. This missed our marks. A remanent value counts only the part of a film that is polar and switches.", "The steepest slope of a uniform reversal's energy against its polarisation, on the route where it's least, against the coercive fields along c of (111) HfO2 films with Ce, Y or Zr: 7.7 times as large on 5 values (mark 50%). This missed our marks. Films switch by nuclei and moving walls.", "Barriers have no measured values. Other dopants weren't checked, nor the effects of vacancies or strain.", "VASP's r²SCAN+rVV10 differs by 4% on 22 barriers (of 74 meV per formula unit on average).", "In undoped crystals, on 24 barriers (of 106 meV per formula unit on average), the differences from the RPA are 5% for r²SCAN+rVV10, 7% for r²SCAN, 5% for PBEsol, 9% for LDA and 12% for HSE06.", "The free path is searched twice, the second time harder, and the lower sound one is kept. ", "Our DFT code warns that the Berry phases' mesh is coarse, but 2×2×4 k-points changed 15 polarisations by 0.3% at most.", "Another quasi-random arrangement of the dopants changed 48 uniform barriers by 11% on average, and 37 meV per formula unit at most."], "doubts": ["Some of these results are doubtful; see the notes after them."], "starting_state": {"r²SCAN+rVV10": {"a_b_c_A": [5.239, 5.067, 5.093], "angles_deg": [91.0, 89.6, 90.0], "volume_per_cation_site_A3": 33.79, "by_element": {"Mg": {"coordination": 5.4, "bond_A": 2.084, "bader_charge_e": 1.77}, "Zr": {"coordination": 6.5, "bond_A": 2.14, "bader_charge_e": 2.69}, "O": {"bond_A": 2.139, "bader_charge_e": -1.36}}, "mean_anion_shifts_from_fluorite_A": {"tetragonal_along_a": 0.306, "polar_along_c": 0.206, "antipolar_along_c": 0.206}, "mean_stress_in_the_plane_GPa": 0.4}, "gap_eV": {"r²SCAN+rVV10": 4.29, "HSE06": 5.39}}, "uniform_reversal": {"by the tetragonal structure": {"motion": "The threefold oxygens go back through their fluorite sites, and the same layers end polar.", "barrier_meV_per_formula_unit": {"r²SCAN+rVV10": 15.1, "r²SCAN": 19.6, "HSE06": 15.5}, "polarisation_uC_per_cm2": {"r²SCAN+rVV10": 41.3, "r²SCAN": 42.2, "PBEsol": 44.5}, "steepest_slope_as_a_field_there_and_back_MV_per_cm": {"r²SCAN+rVV10": [4.2, 5.0], "r²SCAN": [7.6, 6.3]}, "reversed_state's_energy_meV_per_formula_unit": {"r²SCAN+rVV10": 1.9, "r²SCAN": 1.4, "PBEsol": 1.2}, "no_field": "In PBEsol the band takes another way, or is too irregular for one.", "r²SCAN+rVV10": {"tetragonal_minimum": "yes", "anions'_mean_travel_against_the_cations_A": 0.454, "effective_charge_of_an_anion_over_that_travel_e": -1.98, "images": {"charge_switched_uC_per_cm2": [0.0, 5.7, 12.5, 21.4, 26.1, 32.4, 39.2, 46.1, 54.6, 62.6, 70.4, 76.9, 82.7], "energy_meV_per_formula_unit": [0.0, 2.2, 6.2, 8.5, 7.8, 4.1, 1.2, 4.8, 12.1, 15.2, 12.0, 5.5, 1.9], "largest_force_left_eV_per_A": 0.03}}, "top": {"r²SCAN+rVV10": {"a_b_c_A": [5.239, 5.067, 5.09], "volume_per_cation_site_A3": 33.78, "by_element": {"Mg": {"coordination": 5.2, "bond_A": 2.086, "bader_charge_e": 1.77}, "Zr": {"coordination": 6.4, "bond_A": 2.136, "bader_charge_e": 2.69}, "O": {"coordination": 3.3, "bond_A": 2.135, "bader_charge_e": -1.36}}, "mean_anion_shifts_from_fluorite_A": {"tetragonal_along_a": 0.284, "polar_along_c": -0.133, "antipolar_along_c": -0.106}, "mean_stress_in_the_plane_GPa": 0.4}, "gap_eV": {"r²SCAN+rVV10": 4.33, "HSE06": 5.44}}}, "with the layers changing roles": {"motion": "The spacer layers turn polar as the polar ones turn into spacers. Halfway is the Pbcn structure, or the tetragonal one where the antipolar shift vanishes.", "barrier_meV_per_formula_unit": {"r²SCAN+rVV10": 30.5, "r²SCAN": 29.0, "PBEsol": 30.2, "HSE06": 28.9}, "polarisation_uC_per_cm2": {"r²SCAN+rVV10": 40.1, "r²SCAN": 40.5, "PBEsol": 43.1}, "steepest_slope_as_a_field_there_and_back_MV_per_cm": {"PBEsol": [5.1, 2.0]}, "reversed_state's_energy_meV_per_formula_unit": {"r²SCAN+rVV10": 27.1, "r²SCAN": 25.5, "PBEsol": 26.8}, "no_field": "In r²SCAN+rVV10 and r²SCAN the band takes another way, or is too irregular for one.", "antipolar_shift_near_halfway_A": {"r²SCAN+rVV10": 0.02, "r²SCAN": 0.02, "PBEsol": 0.03}, "r²SCAN+rVV10": {"anions'_mean_travel_against_the_cations_A": 0.439, "effective_charge_of_an_anion_over_that_travel_e": -1.98, "images": {"charge_switched_uC_per_cm2": [0.0, 9.6, 18.5, 25.5, 32.9, 37.1, 31.3, 37.8, 45.3, 52.6, 61.3, 68.6, 80.1], "energy_meV_per_formula_unit": [0.0, 4.6, 9.2, 11.2, 10.1, 9.0, 10.3, 9.1, 12.0, 20.4, 28.5, 30.7, 27.1], "largest_force_left_eV_per_A": 0.03}}, "top": {"r²SCAN+rVV10": {"a_b_c_A": [5.239, 5.067, 5.092], "angles_deg": [90.1, 90.5, 90.0], "volume_per_cation_site_A3": 33.79, "by_element": {"Mg": {"coordination": 5.1, "bond_A": 2.08, "bader_charge_e": 1.77}, "Zr": {"coordination": 6.3, "bond_A": 2.13, "bader_charge_e": 2.68}, "O": {"coordination": 3.3, "bond_A": 2.131, "bader_charge_e": -1.36}}, "mean_anion_shifts_from_fluorite_A": {"tetragonal_along_a": 0.308, "polar_along_c": -0.167, "antipolar_along_c": 0.164}, "mean_stress_in_the_plane_GPa": -0.8}, "gap_eV": {"r²SCAN+rVV10": 4.14, "HSE06": 5.25}}}, "across the cation planes": {"motion": "The threefold oxygens go on through a plane of cations, by the Pbcm structure. That moves charge the opposite way to the other two routes.", "barrier_meV_per_formula_unit": {"r²SCAN+rVV10": 137.5, "r²SCAN": 143.5, "PBEsol": 133.7, "HSE06": 160.1}, "polarisation_uC_per_cm2": {"r²SCAN+rVV10": 74.3, "r²SCAN": 72.8, "PBEsol": 71.7}, "steepest_slope_as_a_field_there_and_back_MV_per_cm": {"r²SCAN+rVV10": [21.6, 11.9], "r²SCAN": [21.6, 12.7], "PBEsol": [21.2, 12.6]}, "reversed_state's_energy_meV_per_formula_unit": {"r²SCAN+rVV10": 20.7, "r²SCAN": 20.6, "PBEsol": 19.3}, "r²SCAN+rVV10": {"anions'_mean_travel_against_the_cations_A": 0.808, "effective_charge_of_an_anion_over_that_travel_e": -2.0, "images": {"charge_switched_uC_per_cm2": [0.0, 9.0, 20.3, 32.8, 47.9, 68.9, 92.1, 113.0, 129.3, 140.0, 148.7], "energy_meV_per_formula_unit": [0.0, 5.4, 39.2, 94.3, 122.7, 137.7, 120.8, 88.1, 53.3, 27.9, 20.7], "largest_force_left_eV_per_A": 0.05}}, "top": {"r²SCAN+rVV10": {"a_b_c_A": [5.239, 5.067, 5.02], "angles_deg": [88.3, 89.9, 90.0], "volume_per_cation_site_A3": 33.3, "by_element": {"Mg": {"coordination": 5.2, "bond_A": 2.065, "bader_charge_e": 1.76}, "Zr": {"coordination": 6.2, "bond_A": 2.13, "bader_charge_e": 2.67}, "O": {"coordination": 3.2, "bond_A": 2.118, "bader_charge_e": -1.35}}, "mean_anion_shifts_from_fluorite_A": {"tetragonal_along_a": 0.328, "polar_along_c": 0.57, "antipolar_along_c": 0.562}, "mean_stress_in_the_plane_GPa": 0.6}, "gap_eV": {"r²SCAN+rVV10": 3.82, "HSE06": 4.94}}}}, "easiest_uniform_route": {"r²SCAN+rVV10": "by the tetragonal structure", "r²SCAN": "by the tetragonal structure", "HSE06": "by the tetragonal structure"}, "lowest_free_path_found": {"search": "PET-MAD relaxed 14 paths, towards 3 reversed states. The one that was kept, by its r²SCAN+rVV10 top, began as the route by the tetragonal structure, taken as a moving front. It has 2 high summits in PET-MAD, of which r²SCAN+rVV10 refined 1.", "barrier_meV_per_formula_unit": {"r²SCAN+rVV10": 12.3, "r²SCAN": 13.1, "PBEsol": 12.2, "HSE06": 12.7}, "note": "Its rows of oxygen are in step at its top, as at a saddle of uniform reversal, though a single atom can lead the motion there. That top is lower than the bands above found.", "r²SCAN+rVV10": {"barrier_eV_per_cell": 0.39, "rows_of_oxygen_at_the_top": {"under a fifth of the way": 0, "on their way": 7, "over four fifths of the way": 1}}, "top": {"r²SCAN+rVV10": {"a_b_c_A": [5.239, 5.067, 5.09], "angles_deg": [89.6, 90.1, 90.0], "volume_per_cation_site_A3": 33.78, "by_element": {"Mg": {"coordination": 5.1, "bond_A": 2.078, "bader_charge_e": 1.77}, "Zr": {"coordination": 6.4, "bond_A": 2.138, "bader_charge_e": 2.69}, "O": {"coordination": 3.3, "bond_A": 2.135, "bader_charge_e": -1.36}}, "mean_anion_shifts_from_fluorite_A": {"tetragonal_along_a": 0.285, "polar_along_c": -0.137, "antipolar_along_c": -0.109}, "mean_stress_in_the_plane_GPa": 0.4}, "gap_eV": {"r²SCAN+rVV10": 4.37, "HSE06": 5.48}}}, "changes": {"from": "ZrO2 with Mg on 6.25% of the cation sites and compensating vacancies on 3.12% of the O sites, stress-free", "the barrier to uniform reversal by the tetragonal structure, in meV per formula unit": {"methods_agree_on_the_sign": "yes among these, but the polar phase isn't kept in LDA, and there is no value in PBEsol", "note": "The other case's record lists a doubt on this."}, "the barrier to uniform reversal with the layers changing roles, in meV per formula unit": {"r²SCAN+rVV10": 1.6, "r²SCAN": 0.8, "PBEsol": 1.0, "HSE06": 0.2, "methods_agree_on_the_sign": "too close to tell among these, but the polar phase isn't kept in LDA", "note": "The other case's record lists a doubt on this."}, "the barrier to uniform reversal across the cation planes, in meV per formula unit": {"r²SCAN+rVV10": 3.1, "r²SCAN": 0.2, "PBEsol": -0.8, "HSE06": -0.1, "methods_agree_on_the_sign": "too close to tell among these, but the polar phase isn't kept in LDA", "note": "The other case's record lists a doubt on this."}, "the barrier on the lowest free path found, in meV per formula unit": {"r²SCAN+rVV10": 2.8, "r²SCAN": 2.3, "HSE06": 1.7, "methods_agree_on_the_sign": "too close to tell among these, but the polar phase isn't kept in LDA", "note": "The other case's record lists a doubt on this. The two paths differ in kind, as only one has its rows in step at its top."}, "the polarisation that reverses by the tetragonal structure, in μC/cm²": {"r²SCAN+rVV10": -2.6, "r²SCAN": -0.5, "PBEsol": -0.5, "methods_agree_on_the_sign": "yes among these, but the polar phase isn't kept in LDA", "note": "The other case's record lists a doubt on this."}, "the polarisation that reverses across the cation planes, in μC/cm²": {"r²SCAN": 0.5, "PBEsol": 0.4, "methods_agree_on_the_sign": "yes among these, but the polar phase isn't kept in LDA", "note": "The other case's record lists a doubt on this."}}, "r²SCAN+rVV10_structure_at_the_top_by_the_tetragonal_structure": {"cell_A": [[10.478, 0.0, 0.0], [0.0, 10.134, 0.0], [0.011, 0.017, 10.179]], "fractional_positions": {"Mg": "0.9939 0.9952 0.0264; 0.2657 0.5346 0.2767", "Zr": "0.9974 0.0052 0.5158; 0.9905 0.2357 0.2512; 0.0054 0.2456 0.7695; 0.0026 0.4987 0.0266; 0.9892 0.5103 0.5226; 0.0090 0.7483 0.2622; 0.0068 0.7515 0.7814; 0.2557 0.0074 0.2706; 0.2547 0.9935 0.7703; 0.2251 0.2253 0.0098; 0.2508 0.2393 0.5330; 0.2577 0.5072 0.7783; 0.2416 0.7417 0.0273; 0.2374 0.7413 0.5223; 0.4866 0.0064 0.0253; 0.4911 0.9988 0.5208; 0.5071 0.2438 0.2823; 0.5004 0.2517 0.7743; 0.5093 0.5103 0.0121; 0.4871 0.5050 0.5178; 0.5107 0.7416 0.2717; 0.5067 0.7491 0.7688; 0.7588 0.9971 0.2711; 0.7642 0.0064 0.7736; 0.7322 0.2382 0.0244; 0.7395 0.2406 0.5266; 0.7644 0.5025 0.2717; 0.7641 0.5082 0.7737; 0.7472 0.7547 0.0178; 0.7435 0.7455 0.5255", "O": "0.1320 0.1078 0.1460; 0.1089 0.1493 0.3946; 0.1465 0.1126 0.6447; 0.1009 0.1125 0.8948; 0.1096 0.3569 0.1319; 0.0909 0.3551 0.5997; 0.1577 0.3561 0.8688; 0.1489 0.6097 0.1417; 0.1098 0.6166 0.3941; 0.1423 0.6111 0.6453; 0.1098 0.6120 0.8951; 0.0925 0.8517 0.1200; 0.1613 0.8755 0.3831; 0.0849 0.8615 0.6269; 0.1700 0.8473 0.8680; 0.3814 0.1540 0.1420; 0.3573 0.1318 0.3973; 0.3933 0.1314 0.6443; 0.3506 0.1260 0.8903; 0.3817 0.3868 0.3717; 0.3422 0.3810 0.6432; 0.3995 0.3788 0.9057; 0.3993 0.6166 0.1424; 0.3645 0.6496 0.3970; 0.3913 0.6283 0.6446; 0.3638 0.6331 0.8923; 0.3364 0.8948 0.1212; 0.4210 0.8993 0.3606; 0.3386 0.8848 0.6205; 0.4170 0.8917 0.8709; 0.6313 0.1133 0.1529; 0.6071 0.1137 0.4023; 0.6418 0.1163 0.6530; 0.5980 0.1249 0.9021; 0.5726 0.3603 0.1286; 0.6653 0.3537 0.3694; 0.5802 0.3544 0.6169; 0.6550 0.3723 0.8785; 0.6551 0.6155 0.1404; 0.6066 0.6048 0.3894; 0.6424 0.6116 0.6413; 0.6133 0.6245 0.8890; 0.5854 0.8586 0.1187; 0.6648 0.8511 0.3713; 0.5866 0.8554 0.6187; 0.6630 0.8661 0.8711; 0.8776 0.1223 0.1362; 0.8543 0.1338 0.3900; 0.8970 0.1365 0.6373; 0.8461 0.1555 0.8811; 0.8440 0.3769 0.1205; 0.9346 0.3953 0.3610; 0.8332 0.3950 0.6151; 0.9205 0.4017 0.8608; 0.9025 0.6188 0.1505; 0.8543 0.6311 0.3989; 0.8923 0.6402 0.6494; 0.8612 0.6361 0.9001; 0.8424 0.8706 0.1396; 0.9170 0.8912 0.3735; 0.8356 0.8975 0.6176; 0.9109 0.8940 0.8773"}}, "notes_on_the_results": {"doubts": ["In LDA the stress-free polar phase wasn't kept, so it has no film.", "The cell that is listed as the polar phase is strongly distorted, and lies 27% of the way to the tetragonal phase. The other energies count from it.", "The free path reaches the same state as the route by the tetragonal structure over a lower top whose rows are also in step, so that band's barrier may be only an upper bound. The rest of the free path needn't be uniform, though.", "In PBEsol the band by the tetragonal structure settled on another way than in r²SCAN+rVV10, so its top (20.0 meV per formula unit) isn't counted as this route's barrier.", "On the route across the cation planes, in r²SCAN+rVV10, r²SCAN and PBEsol, an atom ends on another site than its own, as when it fills a vacancy. That hop is part of the route's energies and of the charge that it moves."]}, "run_times": ["tighter r²SCAN+rVV10 relaxations of the phases in our DFT code, 6 runs (94 atoms): 53 to 329 s each on 8 vCPUs (AMD EPYC 9755, Intel Xeon).", "one route's r²SCAN+rVV10 relaxations and elastic bands in our DFT code, with starts and steps from PET-MAD, 3 runs (94 atoms): 756 to 1,000 s each on 8 vCPUs (AMD EPYC 9755).", "a search for paths with PET-MAD, and its r²SCAN+rVV10 saddles in our DFT code, 2 runs (94 atoms): 1,002 to 1,682 s each on 16 vCPUs (AMD EPYC 9755).", "r²SCAN+rVV10 single points in our DFT code, with a search for lower electronic states and Bader charges (94 atoms): 1,715 s on 8 vCPUs (AMD EPYC 9755).", "the phases, bands and saddle relaxed again in r²SCAN, in our DFT code, with steps from PET-MAD (94 atoms): 2,297 s on 8 vCPUs (AMD EPYC 9755).", "tighter r²SCAN relaxations of the phases in our DFT code (94 atoms): 229 s on 8 vCPUs (AMD EPYC 9755).", "r²SCAN single points in our DFT code, with a search for lower electronic states (94 atoms): 859 s on 8 vCPUs (AMD EPYC 9755).", "the phases, bands and saddle relaxed again in PBEsol, in our DFT code, with steps from PET-MAD (94 atoms): 1,482 s on 8 vCPUs (AMD EPYC 9755).", "tighter PBEsol relaxations of the phases in our DFT code (94 atoms): 155 s on 8 vCPUs (AMD EPYC 9755).", "PBEsol single points in our DFT code, with a search for lower electronic states (94 atoms): 191 s on 8 vCPUs (AMD EPYC 9755).", "the phases, bands and saddle relaxed again in LDA, in our DFT code, with steps from PET-MAD (94 atoms): 93 s on 8 vCPUs (AMD EPYC 9755).", "HSE06 single points in our DFT code, with a search for lower electronic states (94 atoms): 55 s on one H100.", "r²SCAN+rVV10 single points in our DFT code, with a search for lower electronic states and Berry phases (94 atoms): 1,642 s on 8 vCPUs (AMD EPYC 9755).", "r²SCAN single points in our DFT code, with a search for lower electronic states and Berry phases (94 atoms): 1,737 s on 8 vCPUs (AMD EPYC 9755).", "PBEsol single points in our DFT code, with a search for lower electronic states and Berry phases (94 atoms): 388 s on 8 vCPUs (AMD EPYC 9755)."]}